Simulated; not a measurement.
{"formula": "AgIrBr4", "space_group": "C2/m", "property": "spin–orbit splittings at the band edges", "method": {"name": "r²SCAN with spin–orbit coupling", "program": "dft", "known_error": "In our tests on 11 semiconductors with no atom heavier than tellurium, r²SCAN's split-off energies were typically 5% under the measured ones (in Carrier and Wei, arXiv:cond-mat/0403409), while its gaps are usually too narrow, and its spin splittings have had only one test against measurement (Sakano et al., arXiv:1205.3005)."}, "notes": ["The bands, and so the gap, were made self-consistent with spin–orbit coupling, with no atom moved.", "The crystal has an inversion, which with time reversal keeps every level twofold, so no band's spins are split.", "Coordinates of k are in the reciprocal axes of the conventional cell.", "The remaining notes are on the crystal's structure and ground state.", "r²SCAN+rVV10 puts Cu's and Ag's filled d levels too high, so such a compound's gap is typically 1 to 2 eV too narrow, and can close."], "structure": {"cell": {"a": 11.692, "b": 3.748, "c": 7.129, "beta": 102.53}, "sites": [["Ag", "2a", 0, 0, 0], ["Ir", "2d", 0, 0.5, 0.5], ["Br", "4i", 0.1189, 0, 0.4091], ["Br", "4i", 0.3726, 0, 0.1688]], "relaxed_in": "r²SCAN+rVV10", "starting_structure": "a calculated one from the Alexandria database"}, "values": {"r²SCAN_gap_without_the_coupling_eV": 0.92, "r²SCAN_gap_with_the_coupling_eV": 0.96, "valence_top_at": "zone-boundary point k = (1, 0, 0)", "conduction_bottom_at": "near k = (0.97, 0.27, 0.07)", "valence_spin_splitting_meV": 0, "valence_spin_splitting_coefficient_α_eV_Å": 0, "conduction_spin_splitting_meV": 0, "conduction_spin_splitting_coefficient_α_eV_Å": 0}, "ground_state": {"method": "r²SCAN+rVV10", "program": "dft", "energy_above_hull_meV_per_atom": 37, "magnetic_order": "none"}, "notes_on_the_results": {"notes": ["Without the coupling, neither edge is a threefold level that lies clear of the other bands, so no split-off energy is given."]}, "run_times": {"this_property": ["r²SCAN single point, 2 runs (6 atoms): 5 s (60 k-points) and 9 s (288 k-points) on 4 vCPUs (Intel Xeon).", "r²SCAN single point with band energies (6 atoms, 200 k-points, bands at 235 k-points): 6 s on 16 vCPUs (Intel Xeon).", "r²SCAN single point with band energies, 2 runs (6 atoms, 200 k-points): 7 s (bands at 15 k-points) and 8 s (bands at 37 k-points) on 4 vCPUs (Intel Xeon).", "r²SCAN+SOC single point with band energies (6 atoms, 108 k-points, with a search for the band edges over many further k-points): 7 s on 16 vCPUs (Intel Xeon).", "Together these used 5.4 vCPU-minutes."]}}